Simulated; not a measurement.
{"material": "amorphous Hf₀.₉Y₀.₁O₁.₆₇N₀.₁₉ on 4H-SiC", "family": "amorphous insulators on GaN and silicon carbide", "design": {"channel": "4H-SiC", "host": "Hf", "guest": "Y", "share": 0.1, "nitrogen": 0.1}, "what": "one periodic stack of amorphous Hf₀.₉Y₀.₁O₁.₆₇N₀.₁₉ and 4H-SiC(0001), with two interfaces", "formula": "Hf29Y3C120H24N7O64Si120", "method": "Quenched from the melt with the learned potential PET-MAD, and partly relaxed in r²SCAN with the channel's inner planes held. The barriers use this stack's line-up, HSE06 edges for the channel, and dielectric-dependent PBE0 edges for the vibrating glass. The channel is two mirrored halves, whose backs are capped with hydrogen and face each other across a gap.", "check_against_measurements": {"summary": "Barriers for holes were compared with 18 photoemission values from three groups, mostly of simple oxides on GaN. A change of insulator within one group's values was 0.63 eV off, against 1.03 eV for predicting no change, but among the metal oxides alone it was hardly better than predicting no change. Barriers for electrons failed the same check (1.6 eV off, no better than no change), and oxynitrides, the interface's own dipole and the other properties are unchecked.", "properties": {"barrier for holes": {"bar": "missed, with an error in a change of 0.63 eV, where 0.5 was allowed and predicting no change gives 1.03", "least_change_taken_as_resolved": "0.65 eV"}}, "failed": {"barrier for electrons": "an error in a change of 1.63 eV, against a bar of 0.50 and 1.60 for predicting no change"}}, "known_limit": "Against 12 measured cases on GaN and SiC, ten of this method's conduction edges were within about 0.8 eV, as often high as low. MgO's was about 3 eV too low, and that of an oxide of Al and Ti 1.5 eV too high. So a change in the barrier for electrons between insulators was no better than predicting none.", "caveats": ["By our own rule, a cell is partly crystallised if its cations' strongest Bragg peak is over half a perfect crystal's. Glassy ones have 0.15 to 0.4 of it, and some lie between.", "The hybrid's gaps of these glasses can miss those of real films by about 2 eV either way. Silica's is 9.9 eV against a measured 8.9 (Afanas'ev and Stesmans, 2000), and MgO's barriers on GaN are 2.3 eV for holes and 0.1 for electrons, against a measured 1.2 and 2.8 (Supardan and colleagues, 2019)."], "against_photoemission": "This very pair wasn't compared. In the check's HfO₂ on 4H-SiC, the insulator's conduction edge over the channel's valence edge is 0.23 eV above one group's measured value, and the barrier for holes is 0.57 eV above one group's measured value. Nitrogen moves the valence edge, and this design may miss by another amount.", "quench_ps": 13.8, "partly_crystallised": false, "strongest_bragg_peak_of_the_cations": 0.265, "barriers_ev": {"electrons": 1.068, "holes": 1.046}, "r2scan_gap_at_one_k_point_ev": 2.988, "largest_force_left_ev_angstrom": 0.056, "structure_from_learned_potential": {"lattice_angstrom": [[9.228, 5.328, 0.0], [-9.228, 5.328, 0.0], [0.0, 0.0, 43.889]], "sites_fractional": [["Si", 0.9979, 0.4986, 0.6234], ["Si", 0.1597, 0.8339, 0.6254], ["Si", 0.9932, 0.0009, 0.6233], ["Si", 0.1647, 0.3344, 0.6233], ["Si", 0.3316, 0.6719, 0.6241], ["Si", 0.3236, 0.1642, 0.6238], ["Si", 0.4977, 0.5019, 0.6286], ["Si", 0.6635, 0.8368, 0.6236], ["Si", 0.4937, 0.0017, 0.6249], ["Si", 0.6648, 0.3327, 0.6248], ["Si", 0.8274, 0.665, 0.6234], ["Si", 0.8285, 0.1661, 0.6247], ["C", 0.1635, 0.6683, 0.6103], ["C", 0.3275, 0.9994, 0.6103], ["C", 0.162, 0.1671, 0.6093], ["C", 0.334, 0.5042, 0.6113], ["C", 0.4961, 0.8368, 0.6102], ["C", 0.4961, 0.3339, 0.6123], ["C", 0.6609, 0.6663, 0.6111], ["C", 0.8292, 0.0018, 0.6094], ["C", 0.6617, 0.1657, 0.6105], ["C", 0.8303, 0.498, 0.61], ["C", 0.995, 0.8334, 0.6099], ["C", 0.9964, 0.3322, 0.6099], ["Si", 0.1662, 0.6671, 0.5671], ["Si", 0.3323, 0.9997, 0.5671], ["Si", 0.166, 0.1666, 0.5666], ["Si", 0.3344, 0.5012, 0.5676], ["Si", 0.4991, 0.8341, 0.567], ["Si", 0.4994, 0.3339, 0.5679], ["Si", 0.6649, 0.666, 0.5675], ["Si", 0.8327, 0.0004, 0.5667], ["Si", 0.6656, 0.1663, 0.5672], ["Si", 0.8327, 0.4993, 0.5669], ["Si", 0.9993, 0.8333, 0.567], ["Si", 0.9992, 0.3329, 0.5669], ["C", 0.1667, 0.5, 0.5528], ["C", 0.3333, 0.8333, 0.5528], ["C", 0.1667, 1.0, 0.5528], ["C", 0.3333, 0.3333, 0.5528], ["C", 0.5, 0.6667, 0.5528], ["C", 0.5, 0.1667, 0.5528], ["C", 0.6667, 0.5, 0.5528], ["C", 0.8333, 0.8333, 0.5528], ["C", 0.6667, 1.0, 0.5528], ["C", 0.8333, 0.3333, 0.5528], ["C", 0.0, 0.6667, 0.5528], ["C", 0.0, 0.1667, 0.5528], ["Si", 0.1667, 0.5, 0.5097], ["Si", 0.3333, 0.8333, 0.5097], ["Si", 0.1667, 1.0, 0.5097], ["Si", 0.3333, 0.3333, 0.5097], ["Si", 0.5, 0.6667, 0.5097], ["Si", 0.5, 0.1667, 0.5097], ["Si", 0.6667, 0.5, 0.5097], ["Si", 0.8333, 0.8333, 0.5097], ["Si", 0.6667, 1.0, 0.5097], ["Si", 0.8333, 0.3333, 0.5097], ["Si", 0.0, 0.6667, 0.5097], ["Si", 0.0, 0.1667, 0.5097], ["C", 0.1667, 0.6667, 0.4953], ["C", 0.3333, 0.0, 0.4953], ["C", 0.1667, 0.1667, 0.4953], ["C", 0.3333, 0.5, 0.4953], ["C", 0.5, 0.8333, 0.4953], ["C", 0.5, 0.3333, 0.4953], ["C", 0.6667, 0.6667, 0.4953], ["C", 0.8333, 0.0, 0.4953], ["C", 0.6667, 0.1667, 0.4953], ["C", 0.8333, 0.5, 0.4953], ["C", 0.0, 0.8333, 0.4953], ["C", 0.0, 0.3333, 0.4953], ["Si", 0.1667, 0.6667, 0.4523], ["Si", 0.3333, 0.0, 0.4523], ["Si", 0.1667, 0.1667, 0.4523], ["Si", 0.3333, 0.5, 0.4523], ["Si", 0.5, 0.8333, 0.4523], ["Si", 0.5, 0.3333, 0.4523], ["Si", 0.6667, 0.6667, 0.4523], ["Si", 0.8333, 0.0, 0.4523], ["Si", 0.6667, 0.1667, 0.4523], ["Si", 0.8333, 0.5, 0.4523], ["Si", 0.0, 0.8333, 0.4523], ["Si", 0.0, 0.3333, 0.4523], ["C", 1.0, 0.5, 0.4381], ["C", 0.1667, 0.8333, 0.4381], ["C", 0.0, 0.0, 0.4381], ["C", 0.1667, 0.3333, 0.4381], ["C", 0.3333, 0.6667, 0.4381], ["C", 0.3333, 0.1667, 0.4381], ["C", 0.5, 0.5, 0.4381], ["C", 0.6667, 0.8333, 0.4381], ["C", 0.5, 1.0, 0.4381], ["C", 0.6667, 0.3333, 0.4381], ["C", 0.8333, 0.6667, 0.4381], ["C", 0.8333, 0.1667, 0.4381], ["Si", 1.0, 0.5, 0.3949], ["Si", 0.1667, 0.8333, 0.3949], ["Si", 0.0, 0.0, 0.3949], ["Si", 0.1667, 0.3333, 0.3949], ["Si", 0.3333, 0.6667, 0.3949], ["Si", 0.3333, 0.1667, 0.3949], ["Si", 0.5, 0.5, 0.3949], ["Si", 0.6667, 0.8333, 0.3949], ["Si", 0.5, 1.0, 0.3949], ["Si", 0.6667, 0.3333, 0.3949], ["Si", 0.8333, 0.6667, 0.3949], ["Si", 0.8333, 0.1667, 0.3949], ["C", 0.1667, 0.6667, 0.3806], ["C", 0.3333, 0.0, 0.3806], ["C", 0.1667, 0.1667, 0.3806], ["C", 0.3333, 0.5, 0.3806], ["C", 0.5, 0.8333, 0.3806], ["C", 0.5, 0.3333, 0.3806], ["C", 0.6667, 0.6667, 0.3806], ["C", 0.8333, 0.0, 0.3806], ["C", 0.6667, 0.1667, 0.3806], ["C", 0.8333, 0.5, 0.3806], ["C", 0.0, 0.8333, 0.3806], ["C", 0.0, 0.3333, 0.3806], ["H", 0.1667, 0.6667, 0.3562], ["H", 0.3333, 0.0, 0.3562], ["H", 0.1667, 0.1667, 0.3562], ["H", 0.3333, 0.5, 0.3562], ["H", 0.5, 0.8333, 0.3562], ["H", 0.5, 0.3333, 0.3562], ["H", 0.6667, 0.6667, 0.3562], ["H", 0.8333, 0.0, 0.3562], ["H", 0.6667, 0.1667, 0.3562], ["H", 0.8333, 0.5, 0.3562], ["H", 0.0, 0.8333, 0.3562], ["H", 0.0, 0.3333, 0.3562], ["Si", 0.0021, 0.5023, 0.9997], ["Si", 0.1702, 0.838, 0.9995], ["Si", 0.0021, 0.0005, 0.001], ["Si", 0.1721, 0.3374, 0.0009], ["Si", 0.3354, 0.6696, 0.0015], ["Si", 0.3358, 0.1679, 0.9989], ["Si", 0.5014, 0.5036, 0.9991], ["Si", 0.6694, 0.8335, 0.9998], ["Si", 0.5063, 0.005, 0.9991], ["Si", 0.6703, 0.337, 0.9996], ["Si", 0.8365, 0.6645, 0.9983], ["Si", 0.8408, 0.1694, 0.0012], ["C", 0.1679, 0.6695, 0.0139], ["C", 0.3375, 0.0022, 0.0135], ["C", 0.1694, 0.168, 0.0143], ["C", 0.3365, 0.5035, 0.0148], ["C", 0.5038, 0.8361, 0.0139], ["C", 0.5015, 0.3357, 0.013], ["C", 0.6707, 0.6677, 0.0134], ["C", 0.8346, 0.9996, 0.0146], ["C", 0.672, 0.1701, 0.014], ["C", 0.8367, 0.5015, 0.0143], ["C", 0.0018, 0.8332, 0.0136], ["C", 0.0044, 0.3374, 0.0144], ["Si", 0.1665, 0.6671, 0.0573], ["Si", 0.334, 0.0004, 0.057], ["Si", 0.1674, 0.1668, 0.0574], ["Si", 0.334, 0.5006, 0.0576], ["Si", 0.5009, 0.834, 0.0573], ["Si", 0.5001, 0.3338, 0.0568], ["Si", 0.6675, 0.6667, 0.0569], ["Si", 0.8331, 0.9995, 0.0577], ["Si", 0.6675, 0.1673, 0.0572], ["Si", 0.8339, 0.5004, 0.0572], ["Si", 0.0001, 0.8329, 0.0571], ["Si", 0.0005, 0.3343, 0.0575], ["C", 0.1667, 0.5, 0.0716], ["C", 0.3333, 0.8333, 0.0716], ["C", 0.1667, 1.0, 0.0716], ["C", 0.3333, 0.3333, 0.0716], ["C", 0.5, 0.6667, 0.0716], ["C", 0.5, 0.1667, 0.0716], ["C", 0.6667, 0.5, 0.0716], ["C", 0.8333, 0.8333, 0.0716], ["C", 0.6667, 1.0, 0.0716], ["C", 0.8333, 0.3333, 0.0716], ["C", 0.0, 0.6667, 0.0716], ["C", 0.0, 0.1667, 0.0716], ["Si", 0.1667, 0.5, 0.1147], ["Si", 0.3333, 0.8333, 0.1147], ["Si", 0.1667, 1.0, 0.1147], ["Si", 0.3333, 0.3333, 0.1147], ["Si", 0.5, 0.6667, 0.1147], ["Si", 0.5, 0.1667, 0.1147], ["Si", 0.6667, 0.5, 0.1147], ["Si", 0.8333, 0.8333, 0.1147], ["Si", 0.6667, 1.0, 0.1147], ["Si", 0.8333, 0.3333, 0.1147], ["Si", 0.0, 0.6667, 0.1147], ["Si", 0.0, 0.1667, 0.1147], ["C", 0.1667, 0.6667, 0.1291], ["C", 0.3333, 0.0, 0.1291], ["C", 0.1667, 0.1667, 0.1291], ["C", 0.3333, 0.5, 0.1291], ["C", 0.5, 0.8333, 0.1291], ["C", 0.5, 0.3333, 0.1291], ["C", 0.6667, 0.6667, 0.1291], ["C", 0.8333, 0.0, 0.1291], ["C", 0.6667, 0.1667, 0.1291], ["C", 0.8333, 0.5, 0.1291], ["C", 0.0, 0.8333, 0.1291], ["C", 0.0, 0.3333, 0.1291], ["Si", 0.1667, 0.6667, 0.1721], ["Si", 0.3333, 0.0, 0.1721], ["Si", 0.1667, 0.1667, 0.1721], ["Si", 0.3333, 0.5, 0.1721], ["Si", 0.5, 0.8333, 0.1721], ["Si", 0.5, 0.3333, 0.1721], ["Si", 0.6667, 0.6667, 0.1721], ["Si", 0.8333, 0.0, 0.1721], ["Si", 0.6667, 0.1667, 0.1721], ["Si", 0.8333, 0.5, 0.1721], ["Si", 0.0, 0.8333, 0.1721], ["Si", 0.0, 0.3333, 0.1721], ["C", 1.0, 0.5, 0.1863], ["C", 0.1667, 0.8333, 0.1863], ["C", 0.0, 0.0, 0.1863], ["C", 0.1667, 0.3333, 0.1863], ["C", 0.3333, 0.6667, 0.1863], ["C", 0.3333, 0.1667, 0.1863], ["C", 0.5, 0.5, 0.1863], ["C", 0.6667, 0.8333, 0.1863], ["C", 0.5, 1.0, 0.1863], ["C", 0.6667, 0.3333, 0.1863], ["C", 0.8333, 0.6667, 0.1863], ["C", 0.8333, 0.1667, 0.1863], ["Si", 1.0, 0.5, 0.2295], ["Si", 0.1667, 0.8333, 0.2295], ["Si", 0.0, 0.0, 0.2295], ["Si", 0.1667, 0.3333, 0.2295], ["Si", 0.3333, 0.6667, 0.2295], ["Si", 0.3333, 0.1667, 0.2295], ["Si", 0.5, 0.5, 0.2295], ["Si", 0.6667, 0.8333, 0.2295], ["Si", 0.5, 1.0, 0.2295], ["Si", 0.6667, 0.3333, 0.2295], ["Si", 0.8333, 0.6667, 0.2295], ["Si", 0.8333, 0.1667, 0.2295], ["C", 0.1667, 0.6667, 0.2438], ["C", 0.3333, 0.0, 0.2438], ["C", 0.1667, 0.1667, 0.2438], ["C", 0.3333, 0.5, 0.2438], ["C", 0.5, 0.8333, 0.2438], ["C", 0.5, 0.3333, 0.2438], ["C", 0.6667, 0.6667, 0.2438], ["C", 0.8333, 0.0, 0.2438], ["C", 0.6667, 0.1667, 0.2438], ["C", 0.8333, 0.5, 0.2438], ["C", 0.0, 0.8333, 0.2438], ["C", 0.0, 0.3333, 0.2438], ["H", 0.1667, 0.6667, 0.2682], ["H", 0.3333, 0.0, 0.2682], ["H", 0.1667, 0.1667, 0.2682], ["H", 0.3333, 0.5, 0.2682], ["H", 0.5, 0.8333, 0.2682], ["H", 0.5, 0.3333, 0.2682], ["H", 0.6667, 0.6667, 0.2682], ["H", 0.8333, 0.0, 0.2682], ["H", 0.6667, 0.1667, 0.2682], ["H", 0.8333, 0.5, 0.2682], ["H", 0.0, 0.8333, 0.2682], ["H", 0.0, 0.3333, 0.2682], ["Hf", 0.8123, 0.7286, 0.7491], ["O", 0.8694, 0.4836, 0.7176], ["Hf", 0.313, 0.1319, 0.7568], ["O", 0.305, 0.6157, 0.9053], ["O", 0.9668, 0.7098, 0.7697], ["O", 0.7775, 0.6276, 0.8316], ["Hf", 0.0067, 0.5508, 0.7567], ["O", 0.7417, 0.4608, 0.8886], ["O", 0.8233, 0.6485, 0.6601], ["O", 0.1403, 0.1251, 0.7268], ["Hf", 0.4866, 0.1955, 0.6884], ["Hf", 0.6666, 0.9793, 0.828], ["O", 0.6627, 0.7264, 0.7171], ["O", 0.8604, 0.1656, 0.9635], ["Hf", 0.9269, 0.6265, 0.8612], ["Hf", 0.8191, 0.2626, 0.7006], ["O", 0.4382, 0.2986, 0.7193], ["O", 0.0608, 0.3046, 0.8997], ["N", 0.8306, 0.9294, 0.8414], ["Y", 0.9049, 0.3176, 0.8128], ["N", 0.7402, 0.2293, 0.9107], ["Hf", 0.1478, 0.3106, 0.7462], ["O", 0.8411, 0.6581, 0.9608], ["Hf", 0.6303, 0.4009, 0.7968], ["O", 0.3326, 0.6743, 0.9634], ["O", 0.1556, 0.6588, 0.7123], ["Hf", 0.2681, 0.2793, 0.824], ["O", 0.9975, 0.0001, 0.9635], ["O", 0.7529, 0.1091, 0.7906], ["O", 0.1294, 0.0846, 0.8412], ["Hf", 0.9792, 0.1196, 0.8657], ["O", 0.228, 0.9672, 0.7863], ["O", 0.5237, 0.0143, 0.8563], ["O", 0.4898, 0.8842, 0.723], ["N", 0.2533, 0.2591, 0.7789], ["O", 0.0848, 0.7747, 0.8339], ["N", 0.3123, 0.4844, 0.7231], ["O", 0.1321, 0.085, 0.9092], ["O", 0.8297, 0.4335, 0.7822], ["O", 0.6671, 0.8317, 0.9612], ["Hf", 0.1917, 0.4945, 0.6883], ["O", 0.5437, 0.8656, 0.9127], ["O", 0.3288, 0.6847, 0.6627], ["O", 0.6596, 0.8515, 0.66], ["O", 0.1718, 0.3435, 0.6601], ["O", 0.4784, 0.0047, 0.6634], ["Hf", 0.7072, 0.7314, 0.8597], ["O", 0.4418, 0.1807, 0.8936], ["O", 0.8146, 0.1585, 0.8521], ["N", 0.7778, 0.0857, 0.7267], ["O", 0.0269, 0.3467, 0.7124], ["Y", 0.8555, 0.8219, 0.9295], ["O", 0.0053, 0.4994, 0.6615], ["Hf", 0.6681, 0.9046, 0.7028], ["Hf", 0.6303, 0.2397, 0.8732], ["O", 0.2642, 0.6854, 0.8472], ["O", 0.1729, 0.3375, 0.9638], ["O", 0.2748, 0.8626, 0.906], ["Hf", 0.1389, 0.4825, 0.8709], ["O", 0.6824, 0.349, 0.9629], ["O", 0.8578, 0.0276, 0.9105], ["Hf", 0.2949, 0.0575, 0.9223], ["O", 0.312, 0.01, 0.7142], ["Hf", 0.18, 0.6841, 0.9353], ["Hf", 0.8189, 0.4282, 0.9284], ["O", 0.5457, 0.7749, 0.8503], ["O", 0.9921, 0.0071, 0.6603], ["O", 0.8995, 0.7743, 0.8844], ["O", 0.4855, 0.9177, 0.7944], ["O", 0.8195, 0.1673, 0.6618], ["Hf", 0.9678, 0.648, 0.6873], ["O", 0.0073, 0.5119, 0.9613], ["O", 0.6178, 0.1926, 0.7197], ["O", 0.5242, 0.0158, 0.9621], ["O", 0.9656, 0.8119, 0.7122], ["O", 0.0457, 0.3842, 0.7717], ["O", 0.3318, 0.159, 0.9617], ["O", 0.1979, 0.6705, 0.7776], ["Hf", 0.6897, 0.0493, 0.9334], ["O", 0.4985, 0.5004, 0.6666], ["O", 0.6363, 0.6776, 0.9044], ["O", 0.5192, 0.2031, 0.7737], ["Hf", 0.3204, 0.8404, 0.6935], ["O", 0.6305, 0.5299, 0.7573], ["Y", 0.9944, 0.8921, 0.8097], ["Hf", 0.4104, 0.8225, 0.8771], ["Hf", 0.2677, 0.8135, 0.8073], ["O", 0.9733, 0.4738, 0.8495], ["O", 0.1735, 0.8389, 0.9613], ["Hf", 0.045, 0.1822, 0.9357], ["O", 0.4941, 0.5228, 0.9622], ["O", 0.0235, 0.5781, 0.9038], ["O", 0.8339, 0.8735, 0.7761], ["O", 0.3058, 0.149, 0.6618], ["O", 0.6634, 0.3211, 0.6629], ["O", 0.6828, 0.3056, 0.8303], ["N", 0.1526, 0.8334, 0.665], ["Hf", 0.1173, 0.9972, 0.6913], ["Hf", 0.4908, 0.6652, 0.9337], ["N", 0.1261, 0.3344, 0.8408], ["Hf", 0.5051, 0.5089, 0.7141], ["Hf", 0.6081, 0.0632, 0.7578], ["O", 0.4809, 0.398, 0.8261]]}, "structure_after_r2scan": {"lattice_angstrom": [[9.228, 5.328, 0.0], [-9.228, 5.328, 0.0], [0.0, 0.0, 43.889]], "sites_fractional": [["Si", 0.9989, 0.496, 0.6234], ["Si", 0.1617, 0.8316, 0.6254], ["Si", 0.994, 0.998, 0.6237], ["Si", 0.1642, 0.3313, 0.6237], ["Si", 0.3321, 0.6682, 0.624], ["Si", 0.3251, 0.1621, 0.6241], ["Si", 0.4984, 0.4989, 0.6287], ["Si", 0.664, 0.8342, 0.6239], ["Si", 0.4949, 0.9991, 0.6245], ["Si", 0.6657, 0.3307, 0.6247], ["Si", 0.829, 0.6633, 0.6237], ["Si", 0.8298, 0.1642, 0.6246], ["C", 0.1645, 0.6658, 0.6103], ["C", 0.3289, 0.9979, 0.6101], ["C", 0.1626, 0.1648, 0.6097], ["C", 0.3339, 0.5007, 0.6114], ["C", 0.4968, 0.8339, 0.6102], ["C", 0.4969, 0.3319, 0.6122], ["C", 0.6621, 0.6644, 0.6113], ["C", 0.8301, 0.9994, 0.6097], ["C", 0.6631, 0.164, 0.6104], ["C", 0.8312, 0.4965, 0.61], ["C", 0.9962, 0.8316, 0.6101], ["C", 0.997, 0.33, 0.6098], ["Si", 0.1663, 0.6668, 0.5672], ["Si", 0.3323, 0.9993, 0.5671], ["Si", 0.166, 0.1662, 0.5669], ["Si", 0.3343, 0.5005, 0.5677], ["Si", 0.4992, 0.8335, 0.567], ["Si", 0.4995, 0.3335, 0.568], ["Si", 0.6652, 0.6657, 0.5677], ["Si", 0.8329, 0.0, 0.5669], ["Si", 0.6659, 0.166, 0.5672], ["Si", 0.8329, 0.4989, 0.567], ["Si", 0.9996, 0.8331, 0.5672], ["Si", 0.9992, 0.3325, 0.5669], ["C", 0.1667, 0.5, 0.5528], ["C", 0.3333, 0.8333, 0.5528], ["C", 0.1667, 1.0, 0.5528], ["C", 0.3333, 0.3333, 0.5528], ["C", 0.5, 0.6667, 0.5528], ["C", 0.5, 0.1667, 0.5528], ["C", 0.6667, 0.5, 0.5528], ["C", 0.8333, 0.8333, 0.5528], ["C", 0.6667, 1.0, 0.5528], ["C", 0.8333, 0.3333, 0.5528], ["C", 0.0, 0.6667, 0.5528], ["C", 0.0, 0.1667, 0.5528], ["Si", 0.1667, 0.5, 0.5097], ["Si", 0.3333, 0.8333, 0.5097], ["Si", 0.1667, 1.0, 0.5097], ["Si", 0.3333, 0.3333, 0.5097], ["Si", 0.5, 0.6667, 0.5097], ["Si", 0.5, 0.1667, 0.5097], ["Si", 0.6667, 0.5, 0.5097], ["Si", 0.8333, 0.8333, 0.5097], ["Si", 0.6667, 1.0, 0.5097], ["Si", 0.8333, 0.3333, 0.5097], ["Si", 0.0, 0.6667, 0.5097], ["Si", 0.0, 0.1667, 0.5097], ["C", 0.1667, 0.6667, 0.4953], ["C", 0.3333, 0.0, 0.4953], ["C", 0.1667, 0.1667, 0.4953], ["C", 0.3333, 0.5, 0.4953], ["C", 0.5, 0.8333, 0.4953], ["C", 0.5, 0.3333, 0.4953], ["C", 0.6667, 0.6667, 0.4953], ["C", 0.8333, 0.0, 0.4953], ["C", 0.6667, 0.1667, 0.4953], ["C", 0.8333, 0.5, 0.4953], ["C", 0.0, 0.8333, 0.4953], ["C", 0.0, 0.3333, 0.4953], ["Si", 0.1667, 0.6667, 0.4523], ["Si", 0.3333, 0.0, 0.4523], ["Si", 0.1667, 0.1667, 0.4523], ["Si", 0.3333, 0.5, 0.4523], ["Si", 0.5, 0.8333, 0.4523], ["Si", 0.5, 0.3333, 0.4523], ["Si", 0.6667, 0.6667, 0.4523], ["Si", 0.8333, 0.0, 0.4523], ["Si", 0.6667, 0.1667, 0.4523], ["Si", 0.8333, 0.5, 0.4523], ["Si", 0.0, 0.8333, 0.4523], ["Si", 0.0, 0.3333, 0.4523], ["C", 1.0, 0.5, 0.4381], ["C", 0.1667, 0.8333, 0.4381], ["C", 0.0, 0.0, 0.4381], ["C", 0.1667, 0.3333, 0.4381], ["C", 0.3333, 0.6667, 0.4381], ["C", 0.3333, 0.1667, 0.4381], ["C", 0.5, 0.5, 0.4381], ["C", 0.6667, 0.8333, 0.4381], ["C", 0.5, 1.0, 0.4381], ["C", 0.6667, 0.3333, 0.4381], ["C", 0.8333, 0.6667, 0.4381], ["C", 0.8333, 0.1667, 0.4381], ["Si", 1.0, 0.5, 0.3949], ["Si", 0.1667, 0.8333, 0.3949], ["Si", 0.0, 0.0, 0.3949], ["Si", 0.1667, 0.3333, 0.3949], ["Si", 0.3333, 0.6667, 0.3949], ["Si", 0.3333, 0.1667, 0.3949], ["Si", 0.5, 0.5, 0.3949], ["Si", 0.6667, 0.8333, 0.3949], ["Si", 0.5, 1.0, 0.3949], ["Si", 0.6667, 0.3333, 0.3949], ["Si", 0.8333, 0.6667, 0.3949], ["Si", 0.8333, 0.1667, 0.3949], ["C", 0.1667, 0.6667, 0.3806], ["C", 0.3333, 0.0, 0.3806], ["C", 0.1667, 0.1667, 0.3806], ["C", 0.3333, 0.5, 0.3806], ["C", 0.5, 0.8333, 0.3806], ["C", 0.5, 0.3333, 0.3806], ["C", 0.6667, 0.6667, 0.3806], ["C", 0.8333, 0.0, 0.3806], ["C", 0.6667, 0.1667, 0.3806], ["C", 0.8333, 0.5, 0.3806], ["C", 0.0, 0.8333, 0.3806], ["C", 0.0, 0.3333, 0.3806], ["H", 0.1667, 0.6667, 0.3562], ["H", 0.3333, 0.0, 0.3562], ["H", 0.1667, 0.1667, 0.3562], ["H", 0.3333, 0.5, 0.3562], ["H", 0.5, 0.8333, 0.3562], ["H", 0.5, 0.3333, 0.3562], ["H", 0.6667, 0.6667, 0.3562], ["H", 0.8333, 0.0, 0.3562], ["H", 0.6667, 0.1667, 0.3562], ["H", 0.8333, 0.5, 0.3562], ["H", 0.0, 0.8333, 0.3562], ["H", 0.0, 0.3333, 0.3562], ["Si", 0.0015, 0.5013, 0.9997], ["Si", 0.1697, 0.8366, 0.9993], ["Si", 0.0019, 0.9997, 0.001], ["Si", 0.1712, 0.3362, 0.0009], ["Si", 0.3351, 0.6687, 0.0015], ["Si", 0.335, 0.1663, 0.9985], ["Si", 0.501, 0.5023, 0.9993], ["Si", 0.6686, 0.8321, 1.0], ["Si", 0.5059, 0.004, 0.9992], ["Si", 0.6705, 0.3363, 0.9994], ["Si", 0.8359, 0.664, 0.9987], ["Si", 0.8396, 0.1685, 0.0011], ["C", 0.1677, 0.6686, 0.0139], ["C", 0.337, 0.0013, 0.0134], ["C", 0.1694, 0.1673, 0.0142], ["C", 0.3358, 0.5024, 0.0148], ["C", 0.5032, 0.8352, 0.014], ["C", 0.5012, 0.3343, 0.0128], ["C", 0.67, 0.6667, 0.0137], ["C", 0.8343, 0.9992, 0.0145], ["C", 0.6716, 0.1695, 0.014], ["C", 0.8363, 0.5007, 0.0144], ["C", 0.002, 0.8329, 0.0137], ["C", 0.0036, 0.3363, 0.0144], ["Si", 0.1663, 0.6669, 0.0572], ["Si", 0.3339, 0.0002, 0.0568], ["Si", 0.1674, 0.1666, 0.0572], ["Si", 0.3338, 0.5003, 0.0575], ["Si", 0.5007, 0.8338, 0.0572], ["Si", 0.5, 0.3334, 0.0566], ["Si", 0.6673, 0.6665, 0.0569], ["Si", 0.833, 0.9994, 0.0575], ["Si", 0.6675, 0.1672, 0.0571], ["Si", 0.8338, 0.5002, 0.0572], ["Si", 0.0003, 0.8329, 0.057], ["Si", 0.0003, 0.3341, 0.0574], ["C", 0.1667, 0.5, 0.0716], ["C", 0.3333, 0.8333, 0.0716], ["C", 0.1667, 1.0, 0.0716], ["C", 0.3333, 0.3333, 0.0716], ["C", 0.5, 0.6667, 0.0716], ["C", 0.5, 0.1667, 0.0716], ["C", 0.6667, 0.5, 0.0716], ["C", 0.8333, 0.8333, 0.0716], ["C", 0.6667, 1.0, 0.0716], ["C", 0.8333, 0.3333, 0.0716], ["C", 0.0, 0.6667, 0.0716], ["C", 0.0, 0.1667, 0.0716], ["Si", 0.1667, 0.5, 0.1147], ["Si", 0.3333, 0.8333, 0.1147], ["Si", 0.1667, 1.0, 0.1147], ["Si", 0.3333, 0.3333, 0.1147], ["Si", 0.5, 0.6667, 0.1147], ["Si", 0.5, 0.1667, 0.1147], ["Si", 0.6667, 0.5, 0.1147], ["Si", 0.8333, 0.8333, 0.1147], ["Si", 0.6667, 1.0, 0.1147], ["Si", 0.8333, 0.3333, 0.1147], ["Si", 0.0, 0.6667, 0.1147], ["Si", 0.0, 0.1667, 0.1147], ["C", 0.1667, 0.6667, 0.1291], ["C", 0.3333, 0.0, 0.1291], ["C", 0.1667, 0.1667, 0.1291], ["C", 0.3333, 0.5, 0.1291], ["C", 0.5, 0.8333, 0.1291], ["C", 0.5, 0.3333, 0.1291], ["C", 0.6667, 0.6667, 0.1291], ["C", 0.8333, 0.0, 0.1291], ["C", 0.6667, 0.1667, 0.1291], ["C", 0.8333, 0.5, 0.1291], ["C", 0.0, 0.8333, 0.1291], ["C", 0.0, 0.3333, 0.1291], ["Si", 0.1667, 0.6667, 0.1721], ["Si", 0.3333, 0.0, 0.1721], ["Si", 0.1667, 0.1667, 0.1721], ["Si", 0.3333, 0.5, 0.1721], ["Si", 0.5, 0.8333, 0.1721], ["Si", 0.5, 0.3333, 0.1721], ["Si", 0.6667, 0.6667, 0.1721], ["Si", 0.8333, 0.0, 0.1721], ["Si", 0.6667, 0.1667, 0.1721], ["Si", 0.8333, 0.5, 0.1721], ["Si", 0.0, 0.8333, 0.1721], ["Si", 0.0, 0.3333, 0.1721], ["C", 1.0, 0.5, 0.1863], ["C", 0.1667, 0.8333, 0.1863], ["C", 0.0, 0.0, 0.1863], ["C", 0.1667, 0.3333, 0.1863], ["C", 0.3333, 0.6667, 0.1863], ["C", 0.3333, 0.1667, 0.1863], ["C", 0.5, 0.5, 0.1863], ["C", 0.6667, 0.8333, 0.1863], ["C", 0.5, 1.0, 0.1863], ["C", 0.6667, 0.3333, 0.1863], ["C", 0.8333, 0.6667, 0.1863], ["C", 0.8333, 0.1667, 0.1863], ["Si", 1.0, 0.5, 0.2295], ["Si", 0.1667, 0.8333, 0.2295], ["Si", 0.0, 0.0, 0.2295], ["Si", 0.1667, 0.3333, 0.2295], ["Si", 0.3333, 0.6667, 0.2295], ["Si", 0.3333, 0.1667, 0.2295], ["Si", 0.5, 0.5, 0.2295], ["Si", 0.6667, 0.8333, 0.2295], ["Si", 0.5, 1.0, 0.2295], ["Si", 0.6667, 0.3333, 0.2295], ["Si", 0.8333, 0.6667, 0.2295], ["Si", 0.8333, 0.1667, 0.2295], ["C", 0.1667, 0.6667, 0.2438], ["C", 0.3333, 0.0, 0.2438], ["C", 0.1667, 0.1667, 0.2438], ["C", 0.3333, 0.5, 0.2438], ["C", 0.5, 0.8333, 0.2438], ["C", 0.5, 0.3333, 0.2438], ["C", 0.6667, 0.6667, 0.2438], ["C", 0.8333, 0.0, 0.2438], ["C", 0.6667, 0.1667, 0.2438], ["C", 0.8333, 0.5, 0.2438], ["C", 0.0, 0.8333, 0.2438], ["C", 0.0, 0.3333, 0.2438], ["H", 0.1667, 0.6667, 0.2682], ["H", 0.3333, 0.0, 0.2682], ["H", 0.1667, 0.1667, 0.2682], ["H", 0.3333, 0.5, 0.2682], ["H", 0.5, 0.8333, 0.2682], ["H", 0.5, 0.3333, 0.2682], ["H", 0.6667, 0.6667, 0.2682], ["H", 0.8333, 0.0, 0.2682], ["H", 0.6667, 0.1667, 0.2682], ["H", 0.8333, 0.5, 0.2682], ["H", 0.0, 0.8333, 0.2682], ["H", 0.0, 0.3333, 0.2682], ["Hf", 0.8194, 0.7118, 0.7491], ["O", 0.8692, 0.4805, 0.7172], ["Hf", 0.3163, 0.1197, 0.7566], ["O", 0.3057, 0.6116, 0.9056], ["O", 0.9704, 0.6885, 0.77], ["O", 0.7864, 0.6225, 0.8318], ["Hf", 0.013, 0.5322, 0.7556], ["O", 0.7394, 0.4562, 0.8882], ["O", 0.8288, 0.6477, 0.6604], ["O", 0.1452, 0.1164, 0.727], ["Hf", 0.4918, 0.1883, 0.6884], ["Hf", 0.6759, 0.9735, 0.829], ["O", 0.6704, 0.7157, 0.7174], ["O", 0.8572, 0.1653, 0.9632], ["Hf", 0.935, 0.6208, 0.8614], ["Hf", 0.8249, 0.2587, 0.7007], ["O", 0.4447, 0.2904, 0.7196], ["O", 0.0598, 0.3014, 0.9001], ["N", 0.838, 0.9192, 0.8418], ["Y", 0.9114, 0.3074, 0.8135], ["N", 0.7318, 0.2238, 0.9095], ["Hf", 0.1532, 0.2992, 0.7469], ["O", 0.8401, 0.6585, 0.9614], ["Hf", 0.6357, 0.3823, 0.7956], ["O", 0.3332, 0.6733, 0.9635], ["O", 0.1619, 0.6551, 0.712], ["Hf", 0.2757, 0.2659, 0.8244], ["O", 0.9974, 0.9988, 0.9636], ["O", 0.7596, 0.0978, 0.7909], ["O", 0.1358, 0.0722, 0.8407], ["Hf", 0.9894, 0.1099, 0.8663], ["O", 0.2321, 0.9543, 0.7856], ["O", 0.53, 0.0122, 0.8566], ["O", 0.5015, 0.8762, 0.7221], ["N", 0.2623, 0.2506, 0.7791], ["O", 0.0928, 0.7656, 0.8341], ["N", 0.3166, 0.4735, 0.7233], ["O", 0.1251, 0.079, 0.9084], ["O", 0.831, 0.4104, 0.7801], ["O", 0.6656, 0.8283, 0.9615], ["Hf", 0.1973, 0.4903, 0.6891], ["O", 0.5408, 0.861, 0.9132], ["O", 0.3306, 0.678, 0.6626], ["O", 0.6581, 0.846, 0.6604], ["O", 0.1674, 0.3371, 0.6606], ["O", 0.4802, 0.0002, 0.6628], ["Hf", 0.7132, 0.7227, 0.8603], ["O", 0.4321, 0.174, 0.8936], ["O", 0.8275, 0.1485, 0.852], ["N", 0.7904, 0.0826, 0.7267], ["O", 0.0316, 0.3574, 0.7155], ["Y", 0.8552, 0.8195, 0.9298], ["O", 0.0066, 0.4945, 0.6614], ["Hf", 0.6831, 0.8977, 0.7032], ["Hf", 0.6219, 0.2391, 0.8727], ["O", 0.2728, 0.6784, 0.8465], ["O", 0.1704, 0.3349, 0.9639], ["O", 0.2743, 0.8584, 0.9057], ["Hf", 0.1471, 0.4757, 0.8707], ["O", 0.6841, 0.3467, 0.9627], ["O", 0.8542, 0.0229, 0.9113], ["Hf", 0.2871, 0.0494, 0.9223], ["O", 0.3174, 0.0024, 0.7139], ["Hf", 0.1807, 0.6801, 0.935], ["Hf", 0.8178, 0.4234, 0.9277], ["O", 0.5534, 0.7716, 0.8517], ["O", 0.993, 0.0, 0.6609], ["O", 0.9031, 0.766, 0.8852], ["O", 0.4907, 0.9069, 0.7939], ["O", 0.8242, 0.165, 0.6618], ["Hf", 0.9725, 0.6435, 0.6871], ["O", 0.0071, 0.5104, 0.9614], ["O", 0.6233, 0.1822, 0.7191], ["O", 0.5244, 0.0145, 0.9622], ["O", 0.9742, 0.8068, 0.7127], ["O", 0.0566, 0.3732, 0.7737], ["O", 0.3275, 0.1547, 0.9613], ["O", 0.204, 0.6571, 0.7766], ["Hf", 0.6868, 0.0464, 0.9329], ["O", 0.498, 0.4947, 0.6667], ["O", 0.6389, 0.6752, 0.9052], ["O", 0.5224, 0.1865, 0.7733], ["Hf", 0.3286, 0.8352, 0.6932], ["O", 0.6341, 0.5163, 0.7582], ["Y", 0.9981, 0.8778, 0.8097], ["Hf", 0.4139, 0.82, 0.8767], ["Hf", 0.2731, 0.8003, 0.8062], ["O", 0.9818, 0.4676, 0.8496], ["O", 0.1731, 0.8358, 0.961], ["Hf", 0.0407, 0.1802, 0.9361], ["O", 0.4941, 0.5195, 0.9624], ["O", 0.0221, 0.5739, 0.9039], ["O", 0.8416, 0.8595, 0.7753], ["O", 0.3095, 0.146, 0.662], ["O", 0.6639, 0.3184, 0.6627], ["O", 0.6955, 0.2966, 0.83], ["N", 0.1577, 0.8291, 0.6651], ["Hf", 0.123, 0.9913, 0.6909], ["Hf", 0.4917, 0.662, 0.9341], ["N", 0.1361, 0.3234, 0.842], ["Hf", 0.5099, 0.4997, 0.7144], ["Hf", 0.6157, 0.0528, 0.758], ["O", 0.4896, 0.3713, 0.8277]]}, "definitions": "The barrier for holes is the channel's valence edge less the insulator's, and that for electrons is the insulator's conduction edge less the channel's. By our own rule, the glass's valence edge passes over one filled level for every 20 anions, which in oxides usually puts it 0.2 to 0.7 eV under the highest, and with nitrogen can put it further. Its conduction edge passes over up to as many empty levels that are spread over fewer than ten atoms.", "run_times": ["r²SCAN and HSE06 on the channel's crystal (8 atoms): 8 s on 16 vCPUs (Intel Xeon).", "melt, quench and vibrations of the glass with PET-MAD, 6 runs (100 atoms): 1,628 to 2,664 s each on 4 vCPUs (AMD EPYC).", "r²SCAN relaxation of the glass in the DFT code, 6 runs (100 atoms): 300 to 1,150 s each on 16 vCPUs (Intel Xeon).", "levels of the glass in the DFT code, once with HSE06 and twice with dielectric-dependent PBE0, 6 runs (100 atoms): 595 to 1,118 s each on 16 vCPUs (Intel Xeon).", "melt and quench of the insulator on the channel with PET-MAD, 10 runs (271 atoms): 1,139 to 1,731 s each on 16 vCPUs (AMD EPYC).", "r²SCAN relaxation of the stack in the DFT code, 10 runs (367 atoms): 329 to 711 s each on 16 vCPUs (Intel Xeon)."]}